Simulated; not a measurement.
{"series": "Scattering at Mo(211), with about 8 annealed adsorbed atoms on each nm²", "what_changes": "the element", "about": "These values are gathered from the members' own records, and the series may have further members that aren't given here. A pair of members is compared in the methods that have both. The methods disagree on it if two put it in opposite orders, each by more than any stated margin, and it's otherwise too close to tell if one is within that margin. Signs are counted likewise. A percentage is null where the mean size is within the margin. Agreement between methods doesn't show that they're right.", "quantities": [{"quantity": "drift_lost", "methods_and_checks": ["Plane-wave PAW DFT in the DFT code gave the probabilities with which the face reflects each Bloch state at the Fermi level of a half-infinite crystal into each other one. Boltzmann's equation then gave what that costs a current along the face, with the crystal's own band velocities and one mean free path for all states. Nothing is fitted. Structures were relaxed in r²SCAN (with rVV10 under a sheet), in cells about 1 nm wide, but for steps and ordered layers. A learned potential first relaxed any defects and roughness, and annealed or melted any cover that was laid at random, which may have ordered. All methods share those structures. Faces and their endings were chosen by their geometry, and not by their energies. drift_lost is 0 for a face that keeps every electron's velocity along it, and 1 for a diffuse one, and it passes 1 where electrons are turned back. One minus it is the specularity that gives a thick film the same resistivity under Fuchs' boundary condition on this crystal's own Fermi surface. That isn't the one that the free-electron formula would fit, nor the share that keeps its wavevector. The added resistivity times the thickness is for one such face on a film that is much thicker than the mean free path, and doesn't depend on that path. Both are means over the current's directions in the face, unless one is named. A point defect's cross-section is the rise in drift_lost over the flat bare face's, times the area for each defect. The atoms are frozen. Left out are roughness on scales beyond the cell, any conduction by surface states or by a covering layer itself, collisions while an electron lingers at the face, and a thin film's own quantised bands. This method missed its lab check. The main method differed from 14 measured rises in resistivity of thin single-crystal films, of 6 elemental metals, by a factor of 1.8 on average (all too low), with a guessed roughness or cover and the other face diffuse. In the one magnet it was over fourfold too low. It differed from 12 measured effects of covering or roughening a face by a factor of 2.0 on average, and on differences between one metal's covers did hardly better than predicting none. Nearly all of those measurements are from one laboratory. No compound has a firm check. Earlier calculations of scattering at faces missed too. For adsorbates in eight small cells, a cutoff of 570 eV, a thicker slab and a denser self-consistent mesh each moved drift_lost by at most 1.5%, four times the summed k-points by at most 3% (but one bare face's by 7%), and a deeper and finer relaxation by at most 6%. Cells 1.5 times as wide moved it by at most 3% for four rough faces and by +13% for an oxidised one, and raised four lone adsorbates' cross-sections by 0 to 23%. A smearing of 0.2 eV can itself change a face's reflections. Quantum wave packets, in tight-binding models fitted to DFT, were run on wide unrelaxed films 4 to 10 nm thick, with a lifetime of 15 fs. Their rise over the bulk's resistivity was the following multiple of this model's for the same finite film: 1.07 to 1.4 for rough Cu(111) and Cu(100), 1.4 to 1.6 for rough Rh(111), 1.6 to 2.4 for rough Mo(100), 0.8 to 0.9 for flat Cu(111), 1.2 to 1.3 for flat Rh(111), and 1.6 to 1.9 for flat Mo(100). On flat Cu(100) they gave a rise of 2 to 4%, where this model gives under 0.5%."], "members": [{"member": "flat and bare", "r²SCAN": 0.383, "PBEsol": 0.427, "LAK": 0.364}, {"member": "about 8 C atoms on each nm², laid at random and annealed", "r²SCAN": 0.761, "PBEsol": 0.779, "LAK": 0.76}, {"member": "about 8 F atoms on each nm², laid at random and annealed", "r²SCAN": 0.578, "PBEsol": 0.605, "LAK": 0.57}, {"member": "about 8 H atoms on each nm², laid at random and annealed", "r²SCAN": 0.618, "PBEsol": 0.641, "LAK": 0.604}, {"member": "about 8 N atoms on each nm², laid at random and annealed", "r²SCAN": 0.756, "PBEsol": 0.778, "LAK": 0.756}], "agreement": {"margin": 0.02, "all methods": {"on_each_member's_sign": {"agree": 5, "disagree": 0}, "on_each_pair's_order": {"agree": 9, "disagree": 0, "too_close_to_tell": 1}}, "PBEsol against r²SCAN": {"on_each_member's_sign": {"agree": 5, "disagree": 0}, "on_each_pair's_order": {"agree": 9, "disagree": 0, "too_close_to_tell": 1}, "mean_difference": 0.0268, "mean_absolute_difference_as_percent_of_the_mean_size": 4.3, "mean_absolute_difference_in_changes_between_members_as_percent_of_their_mean_size": 6.1}, "LAK against r²SCAN": {"on_each_member's_sign": {"agree": 5, "disagree": 0}, "on_each_pair's_order": {"agree": 9, "disagree": 0, "too_close_to_tell": 1}, "mean_difference": -0.0084, "mean_absolute_difference_as_percent_of_the_mean_size": 1.4, "mean_absolute_difference_in_changes_between_members_as_percent_of_their_mean_size": 5.5}}}]}